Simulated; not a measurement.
{"formula": "LaRhAu", "space_group": "Pmma", "property": "plasma frequency and Fermi velocity", "method": {"name": "r²SCAN", "program": "The DFT code and BoltzTraP2 26.3.1", "known_error": "In our tests on 28 metals, its plasma frequencies missed the measured ones by 13% in the median and were mostly too high, most of all in the magnets Fe and FeSn, at 1.7 and 2.6 times the measured."}, "notes": ["BoltzTraP2 interpolated the bands from 616 irreducible k-points. The sums over the Fermi surface are at 300 K, without spin–orbit coupling. The plasma frequency is Drude's, unscreened. All electrons are taken to have one mean free path λ, which isn't calculated. Correlations that make electrons heavier are left out."], "values": {"plasma_frequency_eV": 3.67, "rms_fermi_velocity_1e5_m_per_s": 4.63, "resistivity_times_mean_free_path_1e-16_ohm_m2": 17.8, "lowest_plasma_frequency_eV": 3.19, "highest_plasma_frequency_eV": 4.31, "resistivity_times_mean_free_path_along_best_axis_1e-16_ohm_m2": 12.9, "resistivity_times_mean_free_path_along_worst_axis_1e-16_ohm_m2": 23.0}, "structure": {"cell": {"a": 4.346, "b": 3.983, "c": 8.162}, "sites": [["La", "2e", 0.25, 0, 0.2199], ["Rh", "2f", 0.25, 0.5, 0.9284], ["Au", "2f", 0.25, 0.5, 0.6036]], "relaxed_in": "r²SCAN", "starting_structure": "a calculated one from the Alexandria database"}, "ground_state": {"method": "r²SCAN", "program": "dft", "energy_above_hull_meV_per_atom": 87, "magnetic_order": "none"}, "notes_on_the_results": {"notes": ["The plasma frequency is 4.31 eV along c, 3.43 along b and 3.19 along a, with a root mean square of 3.67. On their own k-mesh, these sums have 0.57 states per eV and atom at the Fermi level.", "The resistivity times λ is 12.9 × 10⁻¹⁶ Ω m² along c, 20.9 along b and 23.0 along a, with a harmonic mean of 17.8."]}, "run_times": {"this_property": ["r²SCAN single point with band energies (6 atoms, 320 k-points, bands at 105 k-points): 26 s on 4 vCPUs (Intel Xeon).", "r²SCAN single point with band energies, 4 runs (6 atoms, 320 k-points): from 7 s (bands at 252 k-points) to 16 s (bands at 320 k-points) on 16 vCPUs (Intel Xeon), summing to 49 s.", "BoltzTraP2, band interpolation and Boltzmann transport, 3 runs (6 atoms): from 4 s (5 bands, 105 irreducible k-points) to 6 s (6 bands, 616 irreducible k-points) on 4 vCPUs (Intel Xeon), summing to 16 s.", "Together these used 16 vCPU-minutes."]}}